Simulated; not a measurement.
{"formula": "La2CuGaSe5", "space_group": "Cmc2_1", "property": "point defect", "of": {"defect": "Cu vacancy"}, "method": {"name": "HSE06 supercell at one k-point, with the atoms held where r²SCAN+rVV10 left them after a search in PBEsol, and corrected for its size", "program": "VASP 6.6.1, with our DFT code for the band gap and the permittivities, and pydefect 0.10.1 for the correction"}, "notes": ["Charges from +1 to −1 were calculated, in a supercell of 54 atoms whose images lie 10.9 Å apart. There, at one mean-value k-point, away from Γ, VASP relaxed seven defect structures with PBEsol, and then, with r²SCAN+rVV10, the best at each charge that the defect held. A relaxation stops, often at its first step in the second functional, once it is predicted to gain under 4 meV more in the first or 8 meV in the second, and that gain is counted. One that runs out of steps may have up to 50 meV left. The size correction (after Kumagai and Oba) uses a static permittivity of 16.7 to 18.6 by axis.", "A shallow level's depth isn't the hybrid's own, since the model takes its mass and permittivity from the study in r²SCAN.", "The remaining notes are on the crystal's structure and ground state.", "r²SCAN+rVV10 puts Cu's and Ag's filled d levels too high, so such a compound's gap is typically 0.6 to 1.1 eV too narrow, and can close."], "caution": "Some of these results are doubtful; see the notes after them.", "structure": {"cell": {"a": 4.085, "b": 17.989, "c": 11.919}, "sites": [["La", "4a", 0, 0.1174, 0], ["La", "4a", 0, 0.1323, 0.3838], ["Cu", "4a", 0, 0.2457, 0.6018], ["Ga", "4a", 0, 0.4259, 0.2312], ["Se", "4a", 0, 0.0434, 0.6251], ["Se", "4a", 0, 0.2933, 0.0264], ["Se", "4a", 0, 0.3136, 0.3373], ["Se", "4a", 0, 0.3614, 0.6894], ["Se", "4a", 0, 0.4992, 0.903]], "relaxed_in": "r²SCAN+rVV10", "starting_structure": "a calculated one from the Alexandria database"}, "values": {"host_band_gap_eV": 1.4, "stable_charges": [0, -1], "transition_levels": [{"charges": "0/-1", "above_valence_band_eV": 0.03, "below_conduction_band_eV": 1.37, "kind": "shallow acceptor"}]}, "ground_state": {"method": "r²SCAN+rVV10", "program": "our DFT code", "energy_above_hull_meV_per_atom": 43, "magnetic_order": "none"}, "notes_on_the_results": {"notes": ["VASP then ran HSE06 on three of the defect's structures and on the perfect cell, with the atoms held. Those are the states that were stable in r²SCAN or might become so, and the hybrid hasn't tested any other charge. The valence-band top is the perfect cell's highest level, moved by r²SCAN's step from its k-point to the true top, and the gap of 1.4 eV is HSE06's by our DFT code.", "As the Fermi level rises through the gap, the defect's charge goes from 0 to −1. (0/−1) is shallow: no deeper state of its hole was found, and a hydrogen-like model with a calculated band mass of 0.67 free-electron masses binds it by roughly 0.03 eV. No positive state was found to be stable in the gap (though the crossing (+1/−1) lies only 0.04 eV inside the valence band).", "Counting from the valence-band top, the study from r²SCAN+rVV10's energies, in the same gap, has (0/−1) shallow, about 0.03 eV from the valence-band top by a hydrogen-like model.", "At a charge of −1, its 3 nearest Se (at first 2.34 Å away) move about 0.05 Å inwards.", "In HSE06 some of the charge is in a band at a charge of 0, so that state is left out.", "At a charge of +1, HSE06 leaves a force of 0.9 eV/Å, net of any in the perfect cell, on an atom of a localised state that misses being stable by 0.11 eV, so that state might gain up to some tenths of an eV by relaxing.", "Much of the conduction-band bottom lies on La, whose 4f levels r²SCAN+rVV10 misplaces, so the defect's levels are less sure than usual.", "These further numbers aren't settled. A state at a charge of 0 isn't counted, since some of the charge is in a band. If it is counted, then by HSE06's own states, at +1, 0 and −1, (0/−1) lies 0.09 eV above the valence-band top. The energy of so spread a hole depends on the cell. At its one k-point, the perfect crystal's highest filled level lies 0.12 eV below the valence-band top, and the hole gains up to 0.10 eV by exchange with itself."], "on_the_method": {"known_error": "This sort of defect wasn't checked systematically, but donors' levels deeper than 0.1 eV were 0.3 eV from measured ones on average, and anion vacancies' 0.5 eV."}}, "run_times": {"this_property": ["Our DFT code, r²SCAN single point, 2 runs (18 atoms): 20 s (24 k-points) and 55 s (120 k-points) on 4 vCPUs (AMD EPYC).", "Our DFT code, r²SCAN single point with band energies (18 atoms, 81 k-points, bands at 86 k-points): 35 s on 16 vCPUs (AMD EPYC).", "Our DFT code, r²SCAN single point with band energies, 2 runs (18 atoms, 81 k-points, bands at 4 k-points): 42 to 49 s each on 4 vCPUs (AMD EPYC).", "Our DFT code, HSE06 single point (18 atoms, 60 k-points): 5.3 min on 32 vCPUs (AMD EPYC).", "Our DFT code, r²SCAN DFPT Γ-point phonons, permittivity and Born charges with their ground state (18 atoms, 81 k-points, 192-point k-mesh for the density and further k-points of its own for the field's response): 5.6 min on 16 vCPUs (AMD EPYC).", "pydefect, finite-size charge corrections, 12 runs: 2 s each on 4 vCPUs (AMD EPYC), summing to 24 s.", "Its runs, timed or not, include those on the perfect crystal, and the semilocal search for the defect's structures."]}}